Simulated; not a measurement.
{"formula": "SrLaAuZn", "space_group": "F-43m", "property": "optical response and colour of a metal", "method": {"name": "r²SCAN", "program": "dft", "known_error": "In our tests on 21 metals, its reflectance near 633 nm missed the measured one by 4 percentage points in the median, but by 19 to 28 in copper, TiN and AuAl₂, and in an earlier test by 38 in VN."}, "notes": ["The spectrum is that of independent particles, without local fields or spin–orbit coupling. The free electrons' damping isn't calculated, but taken as 0.1 eV. The transitions between bands are smeared by 0.1 eV, and their lifetimes, which would smooth peaks and dips, are left out.", "A reflectance is a flat surface's at normal incidence, and the colour is that of its mirror reflection in daylight. They and ε are means over polarisations. The film is free-standing and has that mean ε, and the sunlight is AM1.5G. The sphere is far smaller than the wavelength, and a value for a range is a mean over photon energy. The dip is the lowest clear local minimum from 390 to 750 nm, and its place is only rough.", "r²SCAN puts the filled d bands of Au too high, so any transitions from them begin too low, in a true metal by some tenths of an eV. r²SCAN misplaces the f levels of La, so the transitions from or to them are unreliable.", "The lowest plasmon is taken as the first energy at which ε₁ rises through zero with an ε₂ under 2, or under 5 if that zero is sharp. The strongest peak of energy loss can lie far higher."], "values": {"unscreened_plasma_energy_of_free_electrons_eV": 4.32, "lowest_plasmon_eV": 4.4, "interband_onset_eV": null, "width_of_clear_window_above_plasmon_eV": 0.0, "reflectance_percent": {"450 nm": 52, "550 nm": 66, "633 nm": 59, "650 nm": 58}, "permittivity_at_633_nm": {"ε1": -6.3, "ε2": 17}, "dip_in_reflectance": {"wavelength_nm": 700, "reflectance_percent": 55}, "interband_ε2": {"0.5 eV": 48, "0.75 eV": 40, "1 eV": 25, "1.25 eV": 16, "1.5 eV": 14, "2 eV": 16, "3 eV": 3.9, "5 eV": 5.5}, "plasmonic_quality_−ε1/ε2_at_633_nm": 0.37, "colour_CIELAB": {"L*": 84, "a*": -6, "b*": 12, "C*": 13}, "sunlight_absorbed_by_an_opaque_piece_percent": 37, "daylight_through_a_10_nm_film_percent": 37, "absorption_of_a_small_sphere_in_water_um2_per_um3": {"400 to 700 nm": 37, "700 to 1350 nm": 7.4}, "mean_interband_ε2_from_800_to_2500_nm": 27}, "structure": {"cell": {"a": 7.574}, "sites": [["Sr", "4a", 0, 0, 0], ["La", "4b", 0.5, 0.5, 0.5], ["Au", "4c", 0.25, 0.25, 0.25], ["Zn", "4d", 0.75, 0.75, 0.75]], "relaxed_in": "r²SCAN", "starting_structure": "a calculated one from the Alexandria database"}, "ground_state": {"method": "r²SCAN", "program": "dft", "energy_above_hull_meV_per_atom": 81, "magnetic_order": "none"}, "notes_on_the_results": {"notes": ["The mean ε₁ first rises through zero at 3.14 eV, but with an ε₂ of 4.1 that is too damped to count as a plasmon. With such a loss a zero counts only if its width is under a fifth of its energy, and this one's width is 1.32 eV. The lowest zero that is sharp, or has little loss, is the plasmon at 4.40 eV.", "Up to 8 eV, the mean ε₂ of the transitions between bands has local peaks of 11 at 3.8 eV and 6.2 at 5.4 eV. It is already over 1 at 0.3 eV, the lowest energy that is looked at, so no onset is given. It is over 1 at the plasmon, so no clear window, in which it would stay under 1, opens there.", "Between 0.5 and 5 eV, a small sphere of it in water absorbs with its most prominent peak at 2.81 eV, where its cross-section for each volume is 73 μm² per μm³ and ε is −2.8 + 4.0i. The sphere's plasmon needs ε₁ near −3.5 and a small ε₂."]}, "run_times": {"this_property": ["r²SCAN single point with independent-particle optics (4 atoms, 8×8×8 k-mesh, 75 bands, k·p interpolation between the k-points): 34 s on 4 vCPUs (Intel Xeon)."]}}